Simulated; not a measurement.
{"material": "Fm-3m ZrB₁₂(100) on Im-3m Ta(100)", "family": "joints between two conductors", "design": {"substrate": "Ta", "film": "ZrB12", "fit": 1}, "method": "One abrupt interface between two stoichiometric slabs in vacuum, at 0 K, with the film strained to the substrate. Indices are on the axes of each space group's standard setting. Each crystal was relaxed beforehand in r²SCAN+rVV10 in VASP. The learned potential PET-MAD ranked its faces and endings, and with D3 chose the arrangement, and but for magnetic metals and some other magnets set the film's thinning and inner displacements and each slab's far face, which DFT holds as they are. r²SCAN+rVV10 in our DFT code (PAW, 480 eV, dipole correction) relaxed up to 6 Å on each side of the interface, and the same atoms of each slab alone, for up to three pairs of endings. The values are those of the pair with the highest work of separation less the cost of its two cuts, which is the potential's less what the bare slabs gain in DFT.", "check_against_measurements": {"summary": "The works were compared with published values for 30 pairs. The 6 pairs of solid elements, whose values rest on estimated surface energies, were 0.27 J/m² off (root mean square), but the 24 of a metal on a carbide, nitride or boride, mostly measured as liquid drops and then raised by 28% (the median by which the solid metals' calculated surface energies exceed their liquids' measured surface tensions), were 1.3 J/m² too high on average, and their differences hardly beat predicting none (1.15 against 1.26 J/m²). The work functions of 41 faces, nearly all of elements, were 0.31 eV off, and 0.11 eV too low on average. Works between other compounds, and the distance, are unchecked. About a fifth of the library was added after this comparison: most of its magnets, ordered alloys and semimetals, every crystal of over 24 atoms, and those with Pr, Nd or a noble gas.", "properties": {"work of separation": {"bar": "missed, with an error in a change of 1.18 J/m², against a bar of 0.45 and 1.44 for predicting no change", "least_change_taken_as_resolved": "1.45 J/m²"}, "contact potential": {"bar": "missed, with an error in a change of 0.41 eV, against a bar of 0.30 and 0.82 for predicting no change", "least_change_taken_as_resolved": "0.45 eV"}}}, "warnings": ["Nothing tests how far the two crystals would react in time, or whether this interface could be grown. Other faces, endings or oxygen contents can give very different values."], "caution": "Some of these results are doubtful; see the notes after them.", "substrate": {"formula": "Ta", "space_group": "Im-3m", "lattice_lengths_A": [3.294, 3.294, 3.294], "face": "(100)", "cells_in_the_ending": 1, "outer_planes_before_relaxing": "Ta, Ta at 1.6 Å", "bare_work_function_eV": 3.93}, "film": {"formula": "ZrB12", "space_group": "Fm-3m", "lattice_lengths_A": [7.388, 7.388, 7.388], "face": "(100)", "cells_in_the_ending": 1, "outer_planes_before_relaxing": "B₄, B₄ at 1.2 Å, ZrB₄ at 2.4 Å", "on_the_relaxed_bare_face": "each element's outermost atom lies at a depth of 0.0 Å for B and 2.6 Å for Zr", "note": "The lattice lengths are the unstrained crystal's, and the bare levels the strained film's.", "bare_work_function_eV": 4.83}, "fit": "2 cells of ZrB₁₂(100) on 5 of Ta(100), with [010] along [02-1], in 54.3 Å² and 113 atoms; the film is strained by −0.3% and −0.3% in the plane and +0.2% along its normal", "values": {"work_of_separation_J_per_m2": 6.31, "shortest_distance_across_A": 2.16, "contact_potential_eV": 0.9}, "standard_errors": {}, "definitions": {"work_of_separation_J_per_m2": "The energy to part the interface into two relaxed slabs, with the film still strained.", "shortest_distance_across_A": "The shortest distance between an atom of the substrate and one of the film.", "contact_potential_eV": "The film's work function less the substrate's, on the bare faces that join."}, "search": ["the learned potential PET-MAD, with D3's dispersion, relaxed 32 placings of 2 pairs of endings, and has a work of separation of 6.01 J/m² for this one", "ZrB₁₂ ends, before relaxing and in one cell of its face, in B₄, B₄ at 1.2 Å, ZrB₄ at 2.4 Å"], "other_endings": ["in the same DFT with ZrB₁₂ ending in ZrB₄, B₄ at 1.3 Å, B₄ at 2.4 Å, which ranks 1.85 J/m² behind: contact potential +0.01 eV and work of separation 4.17 J/m², with a bare work function of 3.94 eV for ZrB₁₂ and B–Ta nearest across (its joined cell's furthest atom, of B, moved 1.66 Å; less sure, for a rearranged joined cell and the start of a reaction or of mixing)"], "bonding": "shortest distance across 2.16 Å (B–Ta, the film's atom first); contacts within 1.17 times their covalent radii and 0.7 Å of both atoms' shortest: B–Ta 75.6 per nm² at 2.16–2.89 Å", "structure": {"cell_A": [[3.294, 6.588, 0.0], [-6.588, 3.294, 0.0], [0.0, 0.0, 34.56]], "symbols": "Ta Ta Ta Ta Ta Ta Ta Ta Ta Ta Ta Ta Ta Ta Ta Ta Ta Ta Ta Ta Ta Ta Ta Ta Ta Ta Ta Ta Ta Ta Ta Ta Ta Ta Ta Zr B B B B B B B B B B B B Zr B B B B B B B B B B B B Zr B B B B B B B B B B B B Zr B B B B B B B B B B B B Zr B B B B B B B B B B B B Zr B B B B B B B B B B B B", "substrate_atoms": 35, "positions_from_the_learned_potential_A": [[-3.3, 3.29, 6.75], [-1.65, 4.94, 8.19], [-3.3, 3.29, 9.85], [-1.65, 4.94, 11.53], [-3.31, 3.28, 13.16], [-1.68, 4.93, 14.7], [-3.26, 3.13, 16.61], [-3.3, 6.59, 6.75], [-1.65, 8.23, 8.19], [-3.3, 6.59, 9.85], [-1.65, 8.24, 11.53], [-3.33, 6.61, 13.18], [-1.6, 8.18, 14.77], [-3.27, 6.66, 16.54], [3.29, 6.59, 6.75], [-4.95, 4.94, 8.19], [3.29, 6.59, 9.85], [-4.94, 4.94, 11.53], [-6.56, 3.32, 13.19], [-4.87, 5.05, 14.82], [-6.36, 3.37, 16.3], [-0.01, 3.29, 6.75], [1.64, 4.94, 8.19], [-0.0, 3.29, 9.85], [1.65, 4.94, 11.53], [0.01, 3.31, 13.17], [1.64, 4.98, 14.86], [-0.1, 3.37, 16.45], [-0.01, 6.59, 6.75], [-1.65, 1.64, 8.19], [-0.0, 6.59, 9.85], [-1.65, 1.65, 11.53], [0.02, 6.57, 13.15], [-1.68, 1.61, 14.82], [-0.14, 6.59, 16.7], [-1.68, 4.54, 27.38], [-3.86, 3.17, 27.58], [-4.19, 4.79, 27.81], [-1.89, 7.12, 27.58], [-3.38, 6.41, 27.81], [-3.87, 5.64, 26.34], [0.42, 3.5, 26.65], [-0.57, 6.68, 26.57], [-2.72, 2.38, 26.58], [-2.77, 5.09, 25.18], [-0.53, 3.97, 25.3], [-1.08, 5.66, 25.28], [-2.21, 3.4, 25.28], [-4.92, 6.17, 24.02], [-2.16, 6.22, 23.99], [-1.07, 2.86, 24.01], [-3.31, 3.92, 23.99], [0.03, 5.06, 24.02], [-0.51, 3.96, 22.75], [-2.75, 5.07, 22.75], [-2.19, 3.4, 22.74], [-1.07, 5.64, 22.75], [0.55, 3.47, 21.51], [-3.78, 5.56, 21.48], [-2.76, 2.36, 21.53], [-0.53, 6.65, 21.48], [-1.64, 4.49, 20.58], [-4.01, 2.77, 20.26], [-4.51, 4.41, 20.27], [-1.65, 7.35, 20.19], [-3.29, 6.78, 20.22], [-3.82, 5.38, 18.91], [-5.03, 5.81, 17.7], [-0.4, 6.45, 19.11], [-2.71, 2.64, 19.07], [-1.74, 4.89, 16.94], [0.51, 3.52, 18.86], [-0.71, 4.88, 18.32], [-2.46, 4.31, 18.38], [-3.33, 9.49, 27.38], [1.08, 4.82, 27.58], [0.75, 6.44, 27.81], [-0.25, 2.18, 27.58], [-1.74, 1.46, 27.81], [1.07, 7.28, 26.34], [-1.23, 8.44, 26.65], [-5.51, 5.03, 26.57], [-4.37, 7.32, 26.58], [2.17, 6.74, 25.18], [-2.18, 8.91, 25.3], [-6.03, 4.01, 25.28], [-3.86, 8.34, 25.28], [0.02, 7.82, 24.02], [-0.51, 1.28, 23.99], [-2.71, 7.81, 24.01], [1.63, 5.57, 23.99], [-4.91, 3.41, 24.02], [-2.16, 8.9, 22.75], [2.19, 6.72, 22.75], [-3.83, 8.34, 22.74], [-6.01, 3.99, 22.75], [-1.1, 8.32, 21.56], [1.14, 7.28, 21.56], [-4.34, 7.23, 21.57], [-5.49, 5.08, 21.56], [-3.28, 9.53, 20.56], [1.33, 4.52, 20.2], [0.8, 6.17, 20.3], [-0.03, 2.36, 20.28], [-1.62, 1.84, 20.3], [1.05, 7.48, 18.84], [-0.8, 8.15, 18.7], [-5.78, 4.88, 18.91], [-4.28, 7.16, 18.76], [-1.52, 1.37, 17.14], [-1.76, 8.28, 17.22], [-0.63, 0.35, 18.29], [-3.51, 8.52, 17.95]], "relaxed_positions_A": [[-3.3, 3.29, 6.75], [-1.65, 4.94, 8.19], [-3.3, 3.29, 9.85], [-1.65, 4.94, 11.53], [-3.3, 3.27, 13.14], [-1.66, 4.92, 14.67], [-3.28, 3.22, 16.6], [-3.3, 6.59, 6.75], [-1.65, 8.23, 8.19], [-3.3, 6.59, 9.85], [-1.65, 8.24, 11.53], [-3.32, 6.59, 13.14], [-1.62, 8.17, 14.69], [-3.31, 6.57, 16.66], [3.29, 6.59, 6.75], [-4.95, 4.94, 8.19], [3.29, 6.59, 9.85], [-4.94, 4.94, 11.53], [-6.59, 3.29, 13.19], [-4.87, 4.95, 14.75], [-6.49, 3.29, 16.41], [-0.01, 3.29, 6.75], [1.64, 4.94, 8.19], [-0.0, 3.29, 9.85], [1.65, 4.94, 11.53], [0.02, 3.26, 13.17], [1.65, 4.89, 14.82], [0.03, 3.32, 16.66], [-0.01, 6.59, 6.75], [-1.65, 1.64, 8.19], [-0.0, 6.59, 9.85], [-1.65, 1.65, 11.53], [0.03, 6.55, 13.14], [-1.67, 1.63, 14.74], [-0.03, 6.55, 16.65], [-1.8, 4.86, 27.28], [-3.98, 3.48, 27.47], [-4.31, 5.1, 27.71], [-2.01, 7.43, 27.47], [-3.5, 6.72, 27.71], [-3.98, 5.95, 26.24], [0.3, 3.81, 26.54], [-0.69, 6.99, 26.47], [-2.84, 2.69, 26.47], [-2.89, 5.4, 25.08], [-0.65, 4.28, 25.2], [-1.2, 5.97, 25.17], [-2.33, 3.71, 25.17], [-5.04, 6.48, 23.91], [-2.28, 6.53, 23.88], [-1.18, 3.18, 23.91], [-3.42, 4.23, 23.89], [-0.08, 5.37, 23.91], [-0.63, 4.27, 22.64], [-2.87, 5.39, 22.64], [-2.3, 3.71, 22.64], [-1.19, 5.95, 22.64], [0.42, 3.75, 21.35], [-3.87, 5.87, 21.27], [-2.85, 2.71, 21.33], [-0.66, 6.99, 21.37], [-1.68, 4.82, 20.51], [-4.29, 3.02, 20.09], [-4.84, 4.75, 20.07], [-1.79, 7.79, 20.07], [-3.46, 7.26, 20.14], [-3.72, 5.81, 19.15], [-5.04, 4.91, 17.05], [-0.6, 6.7, 19.13], [-2.87, 2.94, 19.07], [-1.69, 4.89, 16.9], [0.27, 3.84, 19.1], [-0.83, 5.07, 18.35], [-2.59, 4.64, 18.33], [-3.45, 9.8, 27.28], [0.96, 5.13, 27.47], [0.63, 6.75, 27.71], [-0.36, 2.49, 27.47], [-1.86, 1.78, 27.71], [0.96, 7.6, 26.24], [-1.34, 8.75, 26.54], [-5.63, 5.34, 26.47], [-4.49, 7.63, 26.47], [2.05, 7.05, 25.08], [-2.3, 9.22, 25.2], [-6.14, 4.32, 25.17], [-3.98, 8.65, 25.17], [-0.1, 8.13, 23.91], [-0.63, 1.59, 23.88], [-2.83, 8.12, 23.91], [1.52, 5.88, 23.89], [-5.03, 3.72, 23.91], [-2.28, 9.22, 22.64], [2.08, 7.03, 22.64], [-3.95, 8.65, 22.64], [-6.13, 4.3, 22.64], [-1.21, 8.66, 21.49], [1.0, 7.61, 21.51], [-4.47, 7.52, 21.53], [-5.58, 5.39, 21.5], [-3.42, 9.78, 20.55], [1.31, 4.86, 20.14], [0.74, 6.56, 20.19], [-0.01, 2.41, 20.14], [-1.69, 1.95, 20.15], [0.8, 7.76, 18.73], [-0.93, 8.39, 18.56], [-5.42, 5.67, 18.63], [-4.6, 7.29, 18.69], [-1.55, 1.55, 17.09], [-1.66, 8.24, 17.01], [-1.38, 0.09, 17.98], [-4.74, 8.37, 17.28]], "largest_force_eV_per_A": 0.044}, "notes_on_the_results": {"warnings": ["The joined cell has rearranged, moving an atom of B in ZrB₁₂ by 3.0 Å, and another search could end elsewhere.", "The crystals have begun to react or mix, and the values include that. These atoms have lost at least half of their shortest bonds to their own crystal, and are bonded to the other: 2 B of ZrB₁₂ (from B to Ta).", "In the joined cell, through much of the slab of ZrB₁₂, some distances between neighbours have changed by about 0.3 Å beyond any strain, so it may no longer have the structure that is named."]}, "run_times": ["structure search with the learned potential PET-MAD and D3 (113 atoms): 455 s on 16 vCPUs (AMD EPYC).", "r²SCAN+rVV10 relaxation of a slab in our DFT code, 5 runs (35 to 113 atoms): 34 to 290 s each on 16 vCPUs (AMD EPYC, Intel Xeon).", "r²SCAN+rVV10 single point of a slab in our DFT code, 5 runs (35 to 113 atoms): 28 to 251 s each on 16 vCPUs (Intel Xeon)."]}